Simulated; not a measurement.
{"material": "amorphous In₇₀Ge₂₄Zr₆ oxide", "family": "amorphous oxide semiconductors", "design": {"base": "In", "second": "Zr", "second_percent": 6, "third": "Ge", "third_percent": 24, "fourth": null, "fourth_percent": 0}, "nominal_atomic_percent": {"Ge": 9.06, "In": 26.42, "O": 62.26, "Zr": 2.26}, "method": "One cell of this glass, which learned potentials quenched from the melt and DFT then relaxed. One cell's values scatter about the glass's. Springs kept the hot anions from pairing. So fast a quench leaves more disorder than a real glass has, and the composition may really crystallise or unmix. VASP then calculated the cells in r²SCAN+rVV10 at one k-point, without spin. A cell counts as relaxed if no force is over 0.15 eV/Å. A learned potential proposes how the ions follow a strain or a field, and directions in which it slides are pinned. That can leave one cell's modulus a fifth too high. The moduli are Voigt's averages, an upper bound. Neighbours are counted within 1.32 times the cation's usual distance to its three nearest anions, and their means are over the cations. The mean bond length averages each kind of bond's median. The formation energy is from the elements' crystals and molecules, whose runs had their own cutoff and k-meshes, with no correction. The electrons' responses are plain r²SCAN's. ε∞ is from our DFT code, by perturbation theory on a 3×3×3 mesh, with the cells as VASP had relaxed them. The ions' part of κ is VASP's, with Born charges from a finite field at one k-point. The spectrum is VASP's, of independent electrons on a 3×3×3 mesh, with the empty bands raised by HSE06's shift. Tauc's line is fitted where α is 30,000 to 200,000 per cm, and no gap is given where it ends well below the cells' lowest transitions. The index is at 633 nm, from our DFT code's ε∞, with that spectrum's dispersion.", "check_against_measurements": {"summary": "Against measurements on dense films and bulk glasses of oxides and oxynitrides, this method's mean error, and its root-mean-square error in a change, were: density 1% low and 5% (45 cases); Young's modulus 18% low and 21% (29 cases); index 1% high and 3% (34 cases); dielectric constant κ 3% low and 37% (76 cases); Tauc gap 13% low and 23% (31 cases, and 1 with no value). Over amorphous materials of all sorts, they were 1% high and 2% for 50 bond lengths, and 1% high and 13% for 53 coordination numbers. No formation energy or thermal conductivity was compared. Those cases had ε∞ from VASP's finite field at one k-point, so the index and κ with our DFT code's ε∞ haven't been compared with measurements.", "properties": {"density": {"bar": "met", "least_change_taken_as_resolved": "12%"}, "Young's modulus": {"bar": "missed, with an error in a change of 21% (23% among films), against a bar of 11% and 64% for predicting no change", "least_change_taken_as_resolved": "26%"}, "refractive index": {"bar": "missed, with an error in a change of 4.1% among films, against a bar of 3.5% and 19% for predicting no change", "least_change_taken_as_resolved": "7%"}, "dielectric constant κ": {"bar": "missed, with an error in a change of 37% (45% among films), against a bar of 15% and 90% for predicting no change", "least_change_taken_as_resolved": "57%"}, "mean bond length": {"bar": "missed, with an error in a change of 2.7% among films, against a bar of 2% and 22% for predicting no change", "least_change_taken_as_resolved": "4%"}, "mean coordination number": {"bar": "missed, with an error in a change of 13% (15% among films), against a bar of 10% and 69% for predicting no change", "least_change_taken_as_resolved": "17%"}}}, "atoms_in_the_cell": {"Ge": 9, "In": 26, "O": 61, "Zr": 2}, "density_g_per_cm3": 6.308, "youngs_modulus_gpa": 101.583, "mean_coordination": 5.514, "mean_bond_length_angstrom": 2.086, "formation_energy_ev_per_atom": -1.909, "static_dielectric_constant": 15.584, "refractive_index": 2.074, "bulk_modulus_gpa": 97.198, "shear_modulus_gpa": 38.31, "electronic_dielectric_constant": 4.126, "hse06_gap_between_levels_at_gamma_ev": 2.853, "failures": [], "structure_from_the_learned_potential": {"cubic_cell_side_angstrom": 10.834, "positions_angstrom": {"Ge": [[8.38, 7.9, 10.549], [0.922, 8.756, 2.496], [0.953, 3.666, 8.783], [5.817, 3.061, 3.345], [8.271, 5.03, 2.665], [4.852, 6.251, 5.81], [8.187, 0.453, 6.864], [3.472, 6.828, 10.542], [8.903, 0.055, 9.663]], "In": [[6.86, 3.494, 6.623], [8.621, 1.702, 1.461], [0.788, 0.699, 0.705], [1.244, 6.194, 5.963], [3.59, 0.623, 2.823], [0.919, 8.62, 9.822], [4.656, 0.744, 7.121], [3.15, 3.351, 0.902], [2.683, 9.363, 4.97], [10.134, 8.79, 6.754], [6.001, 4.56, 0.484], [3.344, 8.115, 7.781], [10.335, 0.408, 4.234], [5.814, 8.582, 1.618], [8.62, 4.504, 9.568], [3.251, 3.31, 5.305], [0.164, 5.707, 0.757], [10.165, 3.153, 6.414], [6.656, 6.923, 8.115], [3.533, 10.541, 10.453], [8.803, 5.993, 5.867], [1.467, 0.533, 7.441], [8.81, 8.107, 3.118], [4.335, 4.251, 8.736], [3.188, 6.029, 2.918], [6.282, 1.554, 9.899]], "O": [[6.584, 5.548, 6.244], [9.552, 10.512, 7.916], [1.997, 4.859, 4.489], [5.547, 2.653, 7.936], [6.815, 8.07, 9.814], [4.858, 6.181, 4.093], [8.17, 6.297, 3.868], [4.49, 10.499, 4.487], [10.097, 4.515, 4.83], [9.863, 4.487, 2.136], [7.833, 1.108, 8.547], [3.275, 8.556, 9.863], [1.673, 6.733, 10.588], [2.71, 2.518, 3.401], [4.067, 6.425, 8.861], [4.592, 10.193, 1.37], [10.442, 7.284, 5.333], [9.562, 9.177, 10.075], [2.955, 7.352, 5.846], [5.273, 7.703, 6.779], [6.558, 5.083, 9.242], [3.973, 4.885, 6.623], [10.613, 7.374, 1.974], [7.377, 5.747, 1.366], [0.41, 2.128, 4.941], [8.531, 7.454, 7.336], [8.718, 10.224, 5.482], [1.573, 10.729, 9.472], [4.827, 4.055, 2.305], [2.74, 1.309, 0.885], [5.739, 1.386, 2.869], [3.971, 5.126, 0.066], [4.922, 2.879, 10.605], [9.933, 1.187, 10.542], [3.193, 10.031, 6.987], [1.791, 10.347, 3.287], [1.757, 4.662, 1.861], [1.216, 9.483, 0.894], [2.124, 7.799, 3.373], [10.672, 4.169, 10.051], [4.22, 7.248, 1.324], [5.416, 3.021, 5.048], [2.498, 3.414, 9.493], [0.858, 4.645, 7.315], [0.25, 2.194, 8.057], [10.264, 9.507, 3.167], [7.531, 3.51, 3.184], [4.953, 0.173, 9.098], [7.87, 8.4, 1.299], [8.713, 4.365, 7.443], [6.479, 0.133, 6.329], [7.716, 3.105, 0.106], [1.026, 8.006, 7.856], [2.957, 1.904, 6.763], [0.701, 10.21, 5.858], [6.794, 8.942, 3.515], [8.368, 2.044, 6.058], [8.313, 0.732, 3.261], [9.323, 6.442, 10.285], [7.597, 0.212, 0.111], [10.715, 1.838, 2.273]], "Zr": [[0.577, 3.556, 3.435], [6.662, 10.748, 4.228]]}}, "structure_relaxed_by_dft": {"cubic_cell_side_angstrom": 10.809, "positions_angstrom": {"Ge": [[8.381, 7.874, 10.557], [0.925, 8.725, 2.486], [0.949, 3.647, 8.763], [5.792, 3.062, 3.345], [8.244, 5.033, 2.663], [4.839, 6.252, 5.798], [8.173, 0.458, 6.847], [3.479, 6.816, 10.51], [8.889, 0.06, 9.641]], "In": [[6.839, 3.477, 6.619], [8.582, 1.702, 1.467], [0.776, 0.672, 0.737], [1.231, 6.209, 5.952], [3.595, 0.621, 2.797], [0.914, 8.587, 9.771], [4.635, 0.746, 7.085], [3.142, 3.33, 0.922], [2.68, 9.345, 4.949], [10.091, 8.772, 6.727], [5.987, 4.547, 0.482], [3.358, 8.11, 7.755], [10.325, 0.424, 4.218], [5.846, 8.563, 1.569], [8.605, 4.481, 9.551], [3.217, 3.307, 5.292], [0.172, 5.695, 0.748], [10.143, 3.154, 6.392], [6.614, 6.912, 8.135], [3.522, 10.524, 10.413], [8.754, 5.978, 5.875], [1.444, 0.53, 7.415], [8.808, 8.094, 3.178], [4.314, 4.236, 8.709], [3.199, 6.009, 2.908], [6.261, 1.539, 9.868]], "O": [[6.559, 5.53, 6.244], [9.544, 10.496, 7.894], [1.972, 4.86, 4.483], [5.522, 2.64, 7.931], [6.777, 8.022, 9.874], [4.866, 6.173, 4.079], [8.113, 6.285, 3.882], [4.48, 10.499, 4.49], [10.042, 4.504, 4.797], [9.83, 4.478, 2.119], [7.834, 1.143, 8.526], [3.26, 8.541, 9.831], [1.675, 6.702, 10.532], [2.724, 2.527, 3.363], [4.121, 6.428, 8.832], [4.593, 10.155, 1.351], [10.379, 7.273, 5.29], [9.548, 9.15, 10.032], [2.973, 7.33, 5.827], [5.285, 7.718, 6.755], [6.551, 5.055, 9.224], [3.95, 4.877, 6.611], [10.599, 7.329, 2.005], [7.353, 5.761, 1.358], [0.451, 2.134, 4.947], [8.491, 7.455, 7.34], [8.688, 10.182, 5.46], [1.551, 10.695, 9.436], [4.816, 4.083, 2.31], [2.724, 1.291, 0.873], [5.727, 1.39, 2.84], [3.954, 5.101, 0.05], [4.909, 2.839, 10.62], [9.912, 1.186, 10.538], [3.17, 10.015, 6.96], [1.802, 10.33, 3.256], [1.747, 4.652, 1.857], [1.213, 9.434, 0.876], [2.131, 7.776, 3.379], [10.647, 4.139, 10.042], [4.231, 7.23, 1.316], [5.393, 2.996, 5.051], [2.496, 3.385, 9.472], [0.846, 4.642, 7.299], [0.231, 2.181, 8.04], [10.243, 9.514, 3.124], [7.509, 3.506, 3.183], [4.955, 0.137, 9.052], [7.919, 8.404, 1.335], [8.694, 4.353, 7.428], [6.464, 0.15, 6.316], [7.696, 3.1, 0.121], [1.018, 7.948, 7.797], [2.934, 1.915, 6.763], [0.692, 10.177, 5.824], [6.765, 8.911, 3.513], [8.354, 2.042, 6.02], [8.296, 0.729, 3.257], [9.32, 6.42, 10.252], [7.569, 0.189, 0.105], [10.685, 1.836, 2.291]], "Zr": [[0.557, 3.568, 3.417], [6.644, 10.718, 4.219]]}}, "run_times": ["r²SCAN response to a field in our DFT code, 4 runs (98 to 101 atoms): 25 to 28 s each on one H100."]}